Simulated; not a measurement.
{"formula": "Nb4CoSi", "space_group": "P4/mcc", "property": "optical response and colour of a metal", "method": {"name": "r²SCAN", "program": "dft", "known_error": "In our tests on 21 metals, its reflectance near 633 nm missed the measured one by 4 percentage points in the median, but by 19 to 28 in copper, TiN and AuAl₂, and in an earlier test by 38 in VN."}, "notes": ["The spectrum is that of independent particles, without local fields or spin–orbit coupling. The free electrons' damping isn't calculated, but taken as 0.1 eV. The transitions between bands are smeared by 0.1 eV, and their lifetimes, which would smooth peaks and dips, are left out.", "A reflectance is a flat surface's at normal incidence, and the colour is that of its mirror reflection in daylight. They and ε are means over polarisations. The film is free-standing and has that mean ε, and the sunlight is AM1.5G. The sphere is far smaller than the wavelength, and a value for a range is a mean over photon energy.", "The lowest plasmon is taken as the first energy at which ε₁ rises through zero with an ε₂ under 2, or under 5 if that zero is sharp. The strongest peak of energy loss can lie far higher. Over 8 eV ε₁ often grazes zero, so the plasmon can be many eV wide, and another zero could have counted. Its energy hasn't been tested against measurement.", "The remaining notes are on the crystal's structure and ground state.", "r²SCAN puts the magnetic metals Cr, Fe and Co too low in energy beside many of their compounds, so one that has been made can seem unstable, most of all where that element is among its competing phases."], "structure": {"cell": {"a": 6.184, "c": 4.999}, "sites": [["Nb", "8m", 0.1519, 0.3324, 0], ["Co", "2a", 0, 0, 0.25], ["Si", "2c", 0.5, 0.5, 0.25]], "relaxed_in": "r²SCAN", "starting_structure": "a calculated one from the Materials Project"}, "values": {"unscreened_plasma_energy_of_free_electrons_eV": 2.69, "least_unscreened_plasma_energy_over_polarisations_eV": 2.51, "polarisation_of_plasmon_and_onset": "along c", "lowest_plasmon_eV": 19.68, "interband_onset_eV": null, "reflectance_percent": {"450 nm": 56, "550 nm": 59, "633 nm": 59, "650 nm": 59}, "permittivity_at_633_nm": {"ε1": 5.2, "ε2": 32}, "interband_ε2": {"0.5 eV": 78, "0.75 eV": 55, "1 eV": 50, "1.25 eV": 38, "1.5 eV": 34, "2 eV": 32, "3 eV": 20, "5 eV": 11}, "colour_CIELAB": {"L*": 81, "a*": -1, "b*": 2, "C*": 3}, "sunlight_absorbed_by_an_opaque_piece_percent": 40, "daylight_through_a_10_nm_film_percent": 14, "width_of_hyperbolic_range_eV": 0.0, "absorption_of_a_small_sphere_in_water_um2_per_um3": {"400 to 700 nm": 10, "700 to 1350 nm": 3.6}, "mean_interband_ε2_from_800_to_2500_nm": 48}, "ground_state": {"method": "r²SCAN", "program": "dft", "energy_above_hull_meV_per_atom": 25, "magnetic_order": "none"}, "notes_on_the_results": {"notes": ["The free electrons' plasma energy is 2.69 eV (2.5 across c and 3.0 along c). The plasmon is given for light polarised along c, where the crystal conducts best. That polarisation's ε₁ first rises through zero at 0.60 eV, but with an ε₂ of 55 that is too damped to count as a plasmon. The lowest zero that is sharp, or has little loss, is the plasmon at 19.68 eV.", "For light polarised along c, the ε₂ of the transitions between bands is already over 1 at 0.3 eV, the lowest energy that is looked at, so no onset is given. A clear window, in which it stays under 1 just above the plasmon, is looked for only where the plasmon lies under 5 eV.", "The absorption of a small sphere of it in water has no strong, clear peak between 0.5 and 5 eV, but rises to 47 μm² per μm³ by 5 eV. The sphere's plasmon needs ε₁ near −3.5 and a small ε₂.", "From 2.19 eV to 3.22 eV, ε₁ is negative for one polarisation and positive for another, and that is the widest of several such stretches. But to count as hyperbolic it has to be larger in size than ε₂ in both, and no such range is 0.05 eV wide. Within that stretch it comes nearest at 2.32 eV, where ε is 2.1 + 25i across c and −7.5 + 35i along c."]}, "run_times": {"this_property": ["r²SCAN single point with independent-particle optics (12 atoms, 300 k-points, 108 empty bands): 33 min on 4 vCPUs (AMD EPYC)."]}}